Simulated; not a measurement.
{"formula": "MgGaSb", "space_group": "Pnma", "property": "orbital make-up of the electronic states", "method": {"name": "r²SCAN, with Löwdin's projections of the states", "program": "our DFT code", "known_error": "In our tests on 61 crystals, our DFT code and VASP agreed within 0.05 eV on a centre and 1 point on a share nine times in ten, but another choice of orbitals often changes a share by 10 to 60% of itself, and typically moves a centre by 0.1 eV, or by 0.3 for an early metal's d and 0.7 for a metal's p."}, "notes": ["Our DFT code projects the states on free atoms' orbitals, made orthogonal by Löwdin's method, and our own script averages over energy, so counts and shares are approximate.", "A shell's centre is the mean energy of the middle 80% of its filled states, over all its element's atoms, and its marks are the means around their 10% and 90% points. Its count includes its share of the bonds, so a formally empty shell has one too.", "Energies are from the Fermi level, and states are counted down to −17 eV. A shell may have gaps between its marks, so its centre is a mean and needn't be a level. Weight in a distant band can pull a mark far out, and the centre too.", "Densities of states are of both spins, and are converged to about 5%, except beside narrow peaks and in dips. Those at the Fermi level are averaged over about 0.1 eV, so beside a steep edge they take in its tail.", "The rest of the states lies in shells that aren't named, such as most elements' outer s, or in no orbital, as between the atoms. Most metals' empty p shells aren't projected on, so their neighbours' counts and shares take in part of that weight.", "These states are calculated without spin–orbit coupling, which would split Sb 5p."], "structure": {"cell": {"a": 7.465, "b": 4.77, "c": 8.26}, "sites": [["Mg", "4c", 0.1312, 0.25, 0.0757], ["Ga", "4c", 0.0037, 0.25, 0.6881], ["Sb", "4c", 0.2377, 0.25, 0.4112]], "relaxed_in": "r²SCAN", "starting_structure": "a calculated one from the Alexandria database"}, "values": {"filled_shells": {"Ga 4s": {"electrons_per_atom": 1.8, "centre_eV": -5.19, "lower_mark_eV": -8.5, "upper_mark_eV": -1.3}, "Ga 4p": {"electrons_per_atom": 1.7, "centre_eV": null, "lower_mark_eV": null, "upper_mark_eV": -1.5}, "Sb 5s": {"electrons_per_atom": 1.6, "centre_eV": -9.92, "lower_mark_eV": -11.1, "upper_mark_eV": -5.4}, "Sb 5p": {"electrons_per_atom": 4.1, "centre_eV": -3.29, "lower_mark_eV": -6.5, "upper_mark_eV": -1.4}}, "states_at_the_fermi_level_per_eV_per_atom": 0.073, "mean_states_per_eV_per_atom_in_ranges_from_the_fermi_level": {"−1.5 to 0 eV": 0.23, "−0.3 to 0 eV": 0.037, "0 to 0.3 eV": 0.19, "0 to 1.5 eV": 0.47}, "shares_at_the_fermi_level_percent": {"Ga 4p": 42, "Sb 5p": 18, "Sb 5s": 13, "Ga 4s": 11, "the rest": 16}, "states_at_the_fermi_level_per_eV_per_atom_of_its_element": {"Ga 4s": 0.024, "Ga 4p": 0.092, "Sb 5s": 0.027, "Sb 5p": 0.04}}, "ground_state": {"method": "r²SCAN", "program": "our DFT code", "energy_above_hull_meV_per_atom": 184, "magnetic_order": "none"}, "notes_on_the_results": {"notes": ["Part of Ga 4p lies far down, among the s bands, which pull its lower mark down to −10.3 eV, and can pull its centre too, which comes out at −4.31 eV, so neither is given as a value.", "Within 1.5 eV of the Fermi level the density of states, per eV and atom and averaged over about 0.1 eV, is highest (0.64) at +1.15 eV. Within 1.5 eV of the Fermi level it is lowest (0.035) at −0.15 eV."]}, "run_times": {"this_property": ["Our DFT code, r²SCAN single point with density of states (12 atoms, 200 k-points, 1,008-point k-mesh for the density of states): 31 s on 16 vCPUs (AMD EPYC)."]}}